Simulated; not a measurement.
{"formula": "MnTa2(P2O7)3", "space_group": "P2_1/c", "property": "refractive index and optical absorption", "method": {"name": "r²SCAN+U by independent particles, moved to HSE06's gap, without excitons, local fields, phonons or spin–orbit coupling", "program": "dft", "known_error": "We have no test on magnets, and in our tests on 54 other crystals with direct gaps over 1.2 eV, it missed the refractive index measured below the gap by 3% on average."}, "notes": ["In a magnet one shift for all transitions is crude, and those within an ion's own shell, which colour many such crystals, are missing.", "Spin–orbit coupling, which is left out, narrows the band gap by an estimated 0.10 eV, and may move the onsets by as much.", "The onsets share the error of HSE06's gap. In our tests on 44 magnetic insulators of 3d metals, HSE06 missed the measured gap, mostly an edge of absorption, by 0.7 eV on average, and was usually too wide.", "The remaining notes are on the crystal's structure and ground state.", "In our tests on oxides of divalent Mn or Ni, the gap in r²SCAN with a U was mostly too narrow, by up to 1.8 eV.", "With spin–orbit coupling a gap in r²SCAN+U is usually too narrow, so it needn't be nearer the real one than the gap without.", "r²SCAN+U can choose the wrong magnetic order, or give one to a crystal that really has none."], "caution": "The crystal's structure or ground state is in some doubt; see the notes after the results.", "structure": {"cell": {"a": 6.611, "b": 7.967, "c": 16.792, "beta": 112.7}, "sites": [["Mn", "2a", 0, 0, 0], ["Ta", "4e", 0.2961, 0.0217, 0.3335], ["P", "4e", 0.1835, 0.6023, 0.3372], ["P", "4e", 0.2081, 0.111, 0.5175], ["P", "4e", 0.4546, 0.6103, 0.6696], ["O", "2c", 0, 0, 0.5], ["O", "4e", 0.0025, 0.5732, 0.2465], ["O", "4e", 0.1515, 0.5036, 0.4054], ["O", "4e", 0.1814, 0.2224, 0.0499], ["O", "4e", 0.2078, 0.7067, 0.8533], ["O", "4e", 0.2321, 0.1096, 0.4296], ["O", "4e", 0.2778, 0.636, 0.5844], ["O", "4e", 0.3736, 0.5799, 0.7428], ["O", "4e", 0.3805, 0.2428, 0.304], ["O", "4e", 0.4016, 0.0128, 0.5827], ["O", "4e", 0.4037, 0.5543, 0.3251]], "relaxed_in": "r²SCAN+U (U = 1.7 eV on Mn)", "starting_structure": "a calculated one from the Materials Project"}, "values": {"refractive_index_at_long_wavelengths": 1.71, "electronic_permittivity": 2.93, "refractive_index_at_589_nm": 1.75, "refractive_index_at_589_nm_by_polarisation": {"at 20° from a": 1.73, "along b": 1.74, "at 42° from c": 1.77}, "birefringence_at_long_wavelengths": 0.036, "birefringence_at_589_nm": 0.045, "abbe_number": 20, "onset_of_direct_absorption_at_1_per_μm_eV": 2.96, "onset_above_band_gap_eV": 0.05, "onset_of_direct_absorption_at_10_per_μm_eV": 5.46, "direct_absorption_at_589_nm_per_μm": 0, "efficiency_of_an_ideal_solar_cell_0.5_μm_thick_by_direct_absorption_percent": 4.6}, "ground_state": {"method": "r²SCAN+U", "program": "dft", "energy_above_hull_meV_per_atom": 0, "magnetic_order": "ferromagnetic", "kind_of_order_is_decided_in_this_method": false}, "notes_on_the_results": {"notes": ["Every transition is moved up by 0.98 eV, which makes the least direct gap 2.96 eV, as in HSE06. The band gap in HSE06 is 2.91 eV, and without a phonon or the flip of a spin nothing is absorbed between the two.", "The transition across r²SCAN+U's least direct gap, at Γ, is forbidden or nearly so: its Kane energy 2|p|²/m is under 0.01 eV. The first transition at that point whose mean Kane energy is 1 eV or more lies 2.53 eV higher.", "Some polarisation reaches 1 per μm at 2.96 eV, and at 3.25 eV all of them do, a spread of 0.30 eV. The first polarisation lies at 33° from a and the last at 18° from c, 82° apart.", "Up to 10 eV, the mean ε₂, smoothed by 0.1 eV, has peaks of 0.41 at 3.4 eV, 0.19 at 4.6 eV, 2.3 at 6.1 eV and 2.1 at 7.5 eV.", "Sunlight (AM1.5G) offers 2.4 mA/cm² above the band gap of 2.91 eV, of which a film 500 nm thick on a mirror, with no reflection at its front, absorbs 1.9. With only the radiative loss of a perfect absorber with that gap, a film's efficiency would be 4.6%.", "The remaining notes are on the crystal's structure and ground state.", "The magnetic order is undecided, since the lowest states are too close to rank with confidence.", "The ground state's band edges weren't searched for again with spin–orbit coupling, so its gap with that may be too wide."]}, "run_times": {"this_property": ["HSE06 single point with band energies (60 atoms, 8 k-points, bands at 4 k-points, spin-polarised): 70 s on 32 vCPUs (AMD EPYC).", "r²SCAN+U single point with independent-particle optics (60 atoms, 48 k-points, 24-point k-mesh for the optics, 407 bands, k·p interpolation between the k-points, spin-polarised): 3.9 min on 16 vCPUs (AMD EPYC).", "r²SCAN+U single point with independent-particle optics (60 atoms, 48 k-points, 1 k-point for the optics, 114 empty bands, spin-polarised): 2.6 min on 16 vCPUs (AMD EPYC).", "Together these used 2.4 vCPU-hours."]}}